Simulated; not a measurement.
{"formula": "Ag2BeSnSe4", "space_group": "I-42m", "property": "Seebeck coefficient against doping and temperature", "of": {"carriers": "holes"}, "method": {"name": "Boltzmann equation at a constant relaxation time, on HSE06's bands with spin–orbit coupling, as our own script fitted them to its levels and r²SCAN's", "program": "The DFT code and BoltzTraP2 26.3.1", "known_error": "In our tests on five undoped semimetals at 300 K, it had the wrong sign in two, and missed the measured coefficients by 8 to 79 μV/K, while it gave another, Fe₂VAl, a false gap of about 1 eV. In later tests with the DFT code on ScAs and WSi₂, whose bands overlap by over 1 eV, it had the right signs, and missed their small coefficients by up to 7 μV/K. In our tests on 16 doped crystals with gaps under 1 eV in r²SCAN, it missed 66 measured coefficients by 20 μV/K in the median, and nine in ten by under 70."}, "notes": ["BoltzTraP2 interpolated the bands from 136 k-points that symmetry leaves distinct, and misses further points near the edges by about 1 meV.", "Each mass is that of one parabolic band with as many holes and the same conductivity or Seebeck coefficient. Those are of the holes alone, and count the undoped crystal's own among them.", "The values without an axis are for grains of all orientations side by side.", "While one sign of carrier conducts, the coefficient depends on how the relaxation time changes with energy, and not on its length. The second set of values has scattering in proportion to the density of states, which in doped crystals missed measurements by more, nearly always falling short, and sometimes had the wrong sign.", "Doping only moves the Fermi level in the static crystal's bands, which is crude at 10²¹ per cm³. Phonon drag and polarons are left out, and whether the crystal can be so doped or so heated isn't calculated.", "The remaining notes are on the crystal's structure and ground state.", "The ground state's two gaps alone don't show whether spin–orbit coupling has inverted the bands.", "r²SCAN+rVV10 puts Cu's and Ag's filled d levels too high, so such a compound's gap is typically 0.6 to 1.1 eV too narrow, and can close."], "caution": "Some of these results are doubtful; see the notes after them.", "values": {"net_doping_per_cm3": [1e+18, 1e+19, 1e+20, 1e+21], "seebeck_coefficient_microvolt_per_K": {"300 K": [405, 244, 146, 67], "600 K": [610, 422, 250, 114], "900 K": [83, 487, 316, 148]}, "seebeck_coefficient_with_scattering_by_density_of_states_microvolt_per_K": {"300 K": [267, 86, 29, 12], "600 K": [390, 234, 85, 35], "900 K": [-368, 165, 155, 59]}, "seebeck_coefficient_by_axis_microvolt_per_K": {"a": {"300 K": [387, 227, 146, 73], "600 K": [609, 423, 257, 122], "900 K": [43, 491, 324, 155]}, "c": {"300 K": [462, 288, 146, 49], "600 K": [612, 419, 236, 93], "900 K": [217, 476, 295, 127]}}, "conductivity_over_relaxation_time_1e18_per_ohm_m_s": {"300 K": [0.062, 0.53, 4.0, 31], "600 K": [0.039, 0.39, 3.6, 28], "900 K": [0.08, 0.32, 3.0, 26]}, "conductivity_over_relaxation_time_by_axis_1e18_per_ohm_m_s": {"a": {"300 K": [0.071, 0.58, 3.9, 34], "600 K": [0.041, 0.4, 3.7, 32], "900 K": [0.091, 0.34, 3.3, 29]}, "c": {"300 K": [0.045, 0.44, 4.1, 25], "600 K": [0.035, 0.35, 3.3, 22], "900 K": [0.056, 0.27, 2.6, 19]}}, "undoped_seebeck_coefficient_microvolt_per_K": {"600 K": -348, "900 K": -244}, "undoped_seebeck_coefficient_with_scattering_by_density_of_states_microvolt_per_K": {"600 K": -541, "900 K": -359}, "undoped_seebeck_coefficient_by_axis_microvolt_per_K": {"a": {"600 K": -383, "900 K": -272}, "c": {"600 K": -218, "900 K": -135}}, "undoped_conductivity_over_relaxation_time_1e18_per_ohm_m_s": {"600 K": 0.0058, "900 K": 0.1}, "undoped_conductivity_over_relaxation_time_by_axis_1e18_per_ohm_m_s": {"a": {"600 K": 0.0069, "900 K": 0.12}, "c": {"600 K": 0.0037, "900 K": 0.06}}, "undoped_carriers_of_each_sign_per_cm3": {"600 K": 2.8e+16, "900 K": 6.1e+17}, "fermi_level_below_the_valence_band_top_eV": {"300 K": [-0.05, 0.02, 0.1, 0.26], "600 K": [-0.2, -0.08, 0.05, 0.24], "900 K": [-0.36, -0.2, -0.02, 0.2]}, "conductivity_mass_in_electron_masses": {"300 K": [0.45, 0.53, 0.71, 0.9], "600 K": [0.72, 0.73, 0.79, 0.99], "900 K": [0.9, 0.9, 0.93, 1.1]}, "seebeck_mass_in_electron_masses": {"300 K": [0.5, 0.65, 1.3, 2.3], "600 K": [1.3, 1.3, 1.6, 2.1], "900 K": [1.7, 1.7, 1.8, 2.0]}, "highest_power_factor_over_relaxation_time_1e10_W_per_m_K2_s": {"300 K": 14, "600 K": 38, "900 K": 56}, "doping_at_that_power_factor_per_cm3": {"300 K": 8e+20, "600 K": 8e+20, "900 K": 9e+20}, "seebeck_coefficient_at_that_power_factor_microvolt_per_K": {"300 K": 74, "600 K": 129, "900 K": 156}, "with_a_coefficient_of_at_least_100_microvolt_per_K": {"highest_power_factor_over_relaxation_time_1e10_W_per_m_K2_s": {"300 K": 12}, "doping_at_that_power_factor_per_cm3": {"300 K": 3e+20}, "seebeck_coefficient_at_that_power_factor_microvolt_per_K": {"300 K": 100}}, "gap_of_these_bands_eV": 0.64}, "structure": {"cell": {"a": 5.52, "c": 12.643}, "sites": [["Ag", "4d", 0, 0.5, 0.25], ["Be", "2a", 0, 0, 0], ["Sn", "2b", 0, 0, 0.5], ["Se", "8i", 0.2254, 0.2254, 0.1116]], "relaxed_in": "r²SCAN+rVV10", "starting_structure": "a calculated one, made by putting other elements into a structure from the Materials Project or the Crystallography Open Database and relaxing it with the learned potential PET-OMat"}, "ground_state": {"method": "r²SCAN+rVV10", "program": "dft", "energy_above_hull_meV_per_atom": 54, "magnetic_order": "none"}, "notes_on_the_results": {"notes": ["The bands are r²SCAN's, corrected by a fit to HSE06's own levels at 36 k-points. Near the edges the fit misses a point that is left out of it by about 6 meV, on average.", "The bands have a gap of 0.64 eV, against a gap of 0.13 eV in r²SCAN with spin–orbit coupling. HSE06 was made self-consistent on a thin k-mesh, which can widen a narrow gap by about 0.05 eV.", "Within 0.3 eV of their top, the valence bands have maxima at Γ (one valley), at Γ (one valley, 0.15 eV lower) and at the zone-boundary point k = (0.5, 0.5, 0) (one valley, 0.21 eV lower). Here k is in the reciprocal axes of the conventional cell. Valleys with a barrier of under 15 meV between them count as one.", "The undoped crystal's own electrons and holes change the coefficient by 10 μV/K or more up to 10¹⁹ per cm³ at 900 K, and the second set's often at heavier doping and lower temperature too. Those values hang on the gap, and on giving electrons and holes the same relaxation time.", "The undoped values hang on the gap, and the coefficient above all on the assumption that electrons and holes have the same relaxation time. At 600 K they hold only for a perfect crystal, since a real one's defects can outnumber so few carriers. At 300 K the gap is too wide for the sums to give them.", "The highest power factor is sought among the dopings of 10¹⁷ to 10²¹ per cm³ that give the coefficient the carriers' own sign, and leave the Fermi level within 0.5 eV of the gap. At 300 K its coefficient is under 100 μV/K in size, so the carriers' own conduction of heat would leave a poor thermoelectric."]}, "run_times": {"this_property": ["r²SCAN single point, 2 runs (8 atoms): 7 s (75 k-points) and 14 s (200 k-points) on 4 vCPUs (AMD EPYC).", "r²SCAN single point with band energies, 3 runs (8 atoms, 147 k-points): from 9 s (bands at 3 k-points) to 18 s (bands at 70 k-points) on 4 vCPUs (AMD EPYC), summing to 37 s.", "r²SCAN+SOC single point with band energies, 6 runs (8 atoms, 147 k-points): from 10 s (bands at 6 k-points) to 33 s (bands at 80 k-points) on 16 vCPUs (AMD EPYC), summing to 1.9 min.", "Gaussian-process model of a hybrid's correction to the bands, 3 runs: 1 s each on 4 vCPUs (AMD EPYC), summing to 3 s.", "HSE06+SOC single point with band energies, 2 runs (8 atoms, 3×3×3 k-mesh, light settings): 92 s (bands at 12 k-points) and 2.5 min (bands at 18 k-points) on 16 vCPUs (AMD EPYC).", "BoltzTraP2, band interpolation and Boltzmann transport (8 atoms, 8 bands, 136 irreducible k-points): 8 s on 4 vCPUs (AMD EPYC).", "BoltzTraP2, band interpolation and search for valleys (8 atoms, 8 bands, 136 irreducible k-points): 8 s on 4 vCPUs (AMD EPYC).", "Together these used 1.7 vCPU-hours."]}}